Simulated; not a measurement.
{"formula": "NbPd14Sb", "space_group": "P4/mmm", "property": "Mössbauer parameters", "of": {"nucleus": "121Sb"}, "method": {"name": "r²SCAN", "program": "dft", "known_error": "In our tests its isomer shifts missed 16 measured ones by 0.5 mm/s on average, and its quadrupole couplings missed 83 measured ones of various elements, three of them Sb's, by 10% in the median."}, "notes": ["The parameters are for atoms at rest. Velocities are for the γ ray of 37.13 keV. The coupling is eQVzz, for the ground level's tabulated quadrupole moment Q of −543 mb (Stone, IAEA, INDC(NDS)-0833, 2021).", "The isomer shift is against InSb, from the density at the nucleus by a straight line that is fitted to the measured shifts of 16 sites. In our tests that line put InSb itself at +0.47 mm/s, and not at zero. How well it ranks similar crystals hasn't been tested.", "Spin–orbit coupling is left out, which can move the gradients at and beside Sb. In our tests it moved some heavy elements' by next to nothing, and Bi's in Bi₂Se₃ by over half."], "structure": {"cell": {"a": 5.62, "c": 7.759}, "sites": [["Nb", "1a", 0, 0, 0], ["Pd", "1b", 0, 0, 0.5], ["Pd", "1d", 0.5, 0.5, 0.5], ["Pd", "2e", 0, 0.5, 0.5], ["Pd", "2f", 0, 0.5, 0], ["Pd", "8r", 0.247, 0.247, 0.2462], ["Sb", "1c", 0.5, 0.5, 0]], "relaxed_in": "r²SCAN", "starting_structure": "a calculated one from the Alexandria database"}, "values": {"sites": {"Sb": {"isomer_shift_mm_per_s": 1.99, "quadrupole_coupling_mm_per_s": 2.1, "Vzz_1e21_V_per_m2": -4.79, "asymmetry": 0, "Vzz_axis": "along c"}}}, "ground_state": {"method": "r²SCAN", "program": "dft", "energy_above_hull_meV_per_atom": 51, "magnetic_order": "none"}, "notes_on_the_results": {"notes": ["By Löwdin's projections, Sb's valence shell holds 1.51 s and 3.14 p electrons, of which the p orbital along the axis of Vzz holds 1.07 electrons, and the two across it 1.04 each on average. These counts move charge from anions to cations, so they compare only between sites with like neighbours, and to about 0.03 electron. In our tests an imbalance of under 0.2 electron followed the gradient poorly. In a few test crystals an s electron was worth about −19 mm/s of shift, and a p electron +1."]}, "run_times": {"this_property": ["r²SCAN single point with electric field gradients (16 atoms, 768 k-points): 30 s on 16 vCPUs (Intel Xeon).", "r²SCAN single point with electric field gradients (16 atoms, 392 k-points): 39 s on 4 vCPUs (Intel Xeon).", "r²SCAN single point (16 atoms, 864 k-points): 40 s on 16 vCPUs (Intel Xeon).", "Together these used 21 vCPU-minutes."]}}